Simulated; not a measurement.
{"fragment": "TiCl4", "formula": "TiCl4", "face": "TiN(100)", "about": "Part of a network of reactions for the thermal atomic layer deposition of TiN on itself. The slab was cut from the crystal at rev-vdW-DF2's lattice (a = 4.230 Å), and is 6.4 Å thick, with its lowest 50% of atoms held and N and Ti outermost. In rev-vdW-DF2 it had the lowest surface energy of 6 endings with the film's own formula, of 6 low-index faces that aren't polar, each in its smallest cell. In rev-vdW-DF2's tests of this slab with Cl, CO and an adatom, a finer k-mesh than the energies' moved an energy of adsorption by up to 0.03 eV (1.4%), a wider cell (where the site was the same) by 0.010 eV (0.5%), and more held layers by 0.12 eV (6.2%), where the percentages are of those energies' mean size. Its low work function can bring the program's warning of density in the vacuum, but 7.5 Å more vacuum moved the energies of NH₃, NH₂ and Br by under 0.001 eV (0.1% of their binding). Vibrations are taken on a rigid slab, so by the reduced mass the stretch of a bond to one of its N, other than H's, can be a quarter or more too low.", "method": "Plane-wave PAW DFT. rev-vdW-DF2 made the structures and vibrations, from starts that learned potentials proposed, and r²SCAN+rVV10, optB88-vdW and RPBE are single points on those structures. optB88-vdW is close kin to rev-vdW-DF2, so their agreement shows little, and RPBE has no dispersion, so it binds large fragments too weakly. A star marks what is adsorbed. Each fragment is alone in its cell on a clean face, where a film that grows is crowded and rough. Energies are electronic, with no zero-point energy unless they say so. The slab is Ti48N48, with its lowest 48 atoms held, in a cell of 1.07 nm² by 25 Å, with a dipole correction. Its k-mesh is 2×2 shifted for structures and 3×3 for energies, which are extrapolated from a Gaussian smearing of 0.2 eV. Each energy had a search for lower electronic states. rev-vdW-DF2's also tested for a magnet, and the other methods have spin only where it found one. Free molecules and solids were relaxed in rev-vdW-DF2 too, in cells and meshes of their own, and each method has one cutoff for them and the slab. Atoms count as bonded within 1.22 times the sum of their covalent radii plus 0.1 Å, and hollows of different stacking aren't told apart. Wavenumbers are with the slab held still, so by the reduced mass the stretch of a bond to one of its atoms is too low, by up to about half where that atom is much the lighter.", "search": "The learned potential PET-MAD relaxed 112 starts, which were made by bringing the free molecule down onto the face, and as that could put its centre on the slab, 72 more that were docked. It then tried 96 changes to the lowest. Another learned potential relaxed 144 more starts. DFT relaxed 3 of the proposed structures.", "known_errors": ["Against 9 binding energies of H, O and small molecules on Ru, Rh and Ir, derived from measurements, the mean absolute error was 0.33 eV (29% of the mean size) in rev-vdW-DF2, 0.49 (43%) in r²SCAN+rVV10, 0.33 (29%) in optB88-vdW and 0.29 (25%) in RPBE. In rev-vdW-DF2, all of them were too strong. RPBE's error is mostly that of NH₃ and two alkanes, which it binds too weakly or not at all. In rev-vdW-DF2, 7 differences between them of over 0.2 eV (0.61 on average) were 25% off, and 100% had the right sign. So rev-vdW-DF2 missed our pass mark (0.2 eV and 25%, with differences under 50% off and 85% right in sign). Trends between faces are barely tested. No measured case had a halogen, a precursor or a large ligand, or was on Mo or a compound.", "In all 26 whole reactions that were checked against tabulated enthalpies (of metal halides, carbonyls and RuO₄), all four methods put the way from the gaseous precursor to the film too far uphill, by a mean 1.6 to 1.9 eV a molecule (47% to 57% of the mean size). Their spread doesn't show this error, and how it's shared among the steps is unknown.", "A random 75 early fragments were searched again, about three times as hard and from another seed. In rev-vdW-DF2 that found a state over 0.1 eV lower (3% of a mean formation energy) in 6 of them, by at most 0.8 eV. The larger ones among them had had about 50 to 65 starts on PET-MAD, where later ones have 112."], "adsorption_energy_eV": {"reaction": "TiCl4(g) → TiCl4*", "rev-vdW-DF2": -3.84, "r²SCAN+rVV10": -4.39, "optB88-vdW": -4.0, "RPBE": -2.08, "range": "2.31 eV, 65% of their mean size (0.55 eV without RPBE)", "signs": "agree"}, "formation_energy_eV": {"reaction": "Ti(solid) + 4 HCl(g) → TiCl4* + 2 H2(g)", "rev-vdW-DF2": -8.64, "r²SCAN+rVV10": -9.43, "optB88-vdW": -9.06, "RPBE": -6.75, "range": "2.68 eV, 32% of their mean size (0.79 eV without RPBE)", "signs": "agree"}, "desorption": {"about": "Whole, by detailed balance with an ideal gas, assuming that every collision sticks with no barrier, on 15 sites a nm². It may react sooner. The adsorbate's atoms vibrate harmonically on a rigid slab, with imaginary modes and those under 50 cm⁻¹ raised to that, which understates the entropy of what is loosely bound.", "°C": [200, 300, 400], "rev-vdW-DF2_zero_point_change_on_adsorbing_eV": 0.03, "free_energy_of_adsorption_at_10_Pa_eV": {"rev-vdW-DF2": [-2.41, -2.13, -1.84], "r²SCAN+rVV10": [-2.96, -2.67, -2.39], "optB88-vdW": [-2.57, -2.29, -2.01], "RPBE": [-0.65, -0.36, -0.08]}, "log10_rate_constant_per_s": {"rev-vdW-DF2": [-21.9, -15.0, -10.1], "r²SCAN+rVV10": [-27.7, -19.8, -14.2], "optB88-vdW": [-23.6, -16.4, -11.3], "RPBE": [-3.1, 0.5, 3.1], "range": [24.6, 20.3, 17.3], "range_without_RPBE": [5.8, 4.8, 4.1]}}, "in_rev-vdW-DF2": {"bonded": "Ti to 1 N and 4 Ti; Cl to 1 Ti (×4)", "bonds_to_the_slab_Å": {"Ti1–N(s)": [1.95], "Ti1–Ti(s)": [3.01, 3.01, 3.01, 3.01], "Cl2–Ti(s)": [2.51], "Cl3–Ti(s)": [2.51], "Cl4–Ti(s)": [2.51], "Cl5–Ti(s)": [2.51]}, "own_bonds_Å": {"Ti1–Cl2": 2.38, "Ti1–Cl3": 2.38, "Ti1–Cl4": 2.38, "Ti1–Cl5": 2.38}, "bader_charge_e": -0.9, "bader_charges_e": {"Ti1": 1.7, "Cl2": -0.65, "Cl3": -0.65, "Cl4": -0.65, "Cl5": -0.65}, "work_function_eV": {"clean": 3.17, "with_it": 4.37}, "d_band_centre_of_the_bonded_atoms_when_clean_eV": 0.79, "largest_move_of_a_slab_atom_Å": 0.19, "wavenumbers_cm-1": "81 85 85 155 155 164 167 186 186 193 249 251 337 338 354", "structure_Å": "Ti1 0.00 0.00 2.05; Cl2 2.30 0.46 2.49; Cl3 -2.30 -0.46 2.49; Cl4 -0.46 2.30 2.49; Cl5 0.46 -2.30 2.49; Ti(s) -2.15 -0.43 -0.02; Ti(s) 0.43 -2.15 -0.02; Ti(s) 2.15 0.43 -0.02; Ti(s) -0.43 2.15 -0.02; N(s) 0.00 0.00 0.09"}, "run_times": ["a search for a fragment's poses with the learned potential PET-MAD (101 atoms): 791 s on 16 vCPUs (Intel Xeon).", "relaxations with a learned potential, and not DFT (101 atoms): 19 s on one shared H100.", "rev-vdW-DF2 relaxation of a slab, 4 runs (96 to 101 atoms): 72 to 677 s each on 16 vCPUs (AMD EPYC, Intel Xeon).", "rev-vdW-DF2 single point on a slab, with a search for lower electronic states, 3 runs (96 to 101 atoms): 53 to 351 s each on 16 vCPUs (AMD EPYC, Intel Xeon).", "r²SCAN+rVV10 single point on a slab, with a search for lower electronic states, 2 runs (96 to 101 atoms): 141 to 149 s each on 16 vCPUs (AMD EPYC).", "optB88-vdW single point on a slab, with a search for lower electronic states, 2 runs (96 to 101 atoms): 53 to 56 s each on 16 vCPUs (AMD EPYC).", "RPBE single point on a slab, with a search for lower electronic states, 2 runs (96 to 101 atoms): 83 to 125 s each on 16 vCPUs (AMD EPYC, Intel Xeon).", "rev-vdW-DF2 force constants of an adsorbate by finite differences in the DFT code (101 atoms): 930 s on 16 vCPUs (Intel Xeon)."]}